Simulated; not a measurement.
{"formula": "URhSb", "space_group": "F-43m", "property": "altermagnetism and spin splitting", "method": {"name": "r²SCAN", "program": "dft", "known_error": "Its classing of a given order agreed with a second analysis for all 137 antiferromagnets in our tests, so it is as sure as the calculated order and structure."}, "notes": ["The values leave out spin–orbit coupling.", "The remaining notes are on the crystal's structure and ground state.", "A partly filled 5f shell has several states in r²SCAN, and a calculation can end in one that is up to 0.1 eV per atom above the lowest, with another gap and another ranking of the magnetic orders. In our tests, r²SCAN's volumes for metals with moments on uranium ran from 4% too small to 7% too large.", "The moments on uranium are the spins alone, without the orbital moment, which opposes the spin and is usually as large or larger. The real moments on uranium, and their order, may be quite different, and in many such metals they vanish.", "DFT can miss strong correlation in the 5f bands of uranium, so the real states at the Fermi level may be quite different.", "r²SCAN can give a metal moments that are too large, or that the real one lacks, and can choose the wrong order."], "caution": "The crystal's structure or ground state is in some doubt; see the notes after the results.", "structure": {"cell": {"a": 6.568}, "sites": [["U", "4a", 0, 0, 0], ["Rh", "4c", 0.25, 0.25, 0.25], ["Sb", "4b", 0.5, 0.5, 0.5]], "relaxed_in": "r²SCAN", "starting_structure": "a calculated one from the Materials Project"}, "values": {"is_altermagnet": false, "largest_spin_moment_within_a_sphere_μB": 1.93}, "ground_state": {"method": "r²SCAN", "program": "dft", "energy_above_hull_meV_per_atom": 0, "magnetic_order": "antiferromagnetic"}, "notes_on_the_results": {"notes": ["In the calculated order, spins are opposed in 2/3 of the U–U pairs at 4.64 Å and in 1/3 at 6.57 Å. The real crystal's pattern can be another.", "It isn't an altermagnet, since a translation takes one spin's atoms to the other's, which makes the two spins' bands the same at every k-point. None of the orders that were searched is one.", "The remaining notes are on the crystal's structure and ground state.", "In its magnetic order, a distortion strains the crystal by up to 0.6%, which is averaged out in the structure that is given.", "Spin–orbit coupling takes the ground state's density of states at the Fermi level from 0.23 to 0.00 per eV per atom."]}}